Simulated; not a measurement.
{"formula": "MnTaTe4", "space_group": "C2/m", "property": "magnetic ground state among collinear orders", "method": {"name": "r²SCAN+rVV10", "program": "dft", "known_error": "On metals of V to Ni other than oxides and halides in our tests, it told rightly whether a magnet has a net moment or is an antiferromagnet in 82 of 96, made strong magnets' net moments 14% too large on average, and gave moments to 13 of 22 that have no magnetic order. Its competing phases and elements may have used any of our builds. Put on one zero, their energies agreed within 0.13 meV per atom in nine of ten, but about one magnetic run in fifty ended in another state."}, "notes": ["The moments are spins alone, and a site's is that within a sphere whose radius is about 0.4 of its atom's shortest bond.", "A label such as Te1 counts that element's sites, in the structure's order.", "The values with spin–orbit coupling rest on a further run, with no atom moved and the spins started along c. All the others leave it out.", "The polarisation is averaged over about 0.1 eV.", "Moments that are too large can reverse the polarisation's sign, as they do in iron.", "In our tests, without rVV10, r²SCAN made most magnetic metals' net moments too large, a few by over half. A weak moment can be several times too large, and even a large one may not be real."], "caution": "Some of these results are doubtful; see the notes after them.", "structure": {"cell": {"a": 14.588, "b": 3.801, "c": 6.765, "beta": 117.16}, "sites": [["Mn", "2a", 0, 0, 0], ["Ta", "2d", 0, 0.5, 0.5], ["Te", "4i", 0.1292, 0, 0.7969], ["Te", "4i", 0.3735, 0, 0.7071]], "relaxed_in": "r²SCAN+rVV10", "starting_structure": "a calculated one from the Alexandria database"}, "values": {"magnetic_order": "ferromagnetic", "kind_of_order_is_decided_in_this_method": true, "net_moment_μB_per_formula_unit": 4.04, "magnetisation_T": 0.28, "site_moments_μB": {"Mn": 3.92, "Ta": 0.35, "Te1": -0.07, "Te2": -0.11}, "spin_polarisation_at_fermi_level_percent": 60, "with_spin_orbit": {"sizes_of_spin_moments_μB": {"Mn": 3.92, "Ta": 0.36}, "net_spin_moment_μB_per_formula_unit": 4.09}, "without_it_on_the_same_k_points": {"sizes_of_spin_moments_μB": {"Mn": 3.91, "Ta": 0.33}, "net_spin_moment_μB_per_formula_unit": 4.01}, "list_of_orders": [{"order": "parallel spins", "energy_meV_per_magnetic_atom": 0}, {"order": "spins opposed in none of the Mn–Mn pairs at 3.80 Å, none at 6.74 Å and half at 7.54 Å", "energy_meV_per_magnetic_atom": 16.3}, {"order": "spins opposed in none of the Mn–Mn pairs at 3.80 Å, none at 6.74 Å and all at 7.54 Å", "energy_meV_per_magnetic_atom": 38}, {"order": "spins opposed in all of the Mn–Mn pairs at 3.80 Å, all at 6.74 Å and half at 7.54 Å", "energy_meV_per_magnetic_atom": 51}]}, "ground_state": {"method": "r²SCAN+rVV10", "program": "dft", "energy_above_hull_meV_per_atom": 40}, "notes_on_the_results": {"notes": ["By their coarse meshes of k-points, the list's energies can be several meV off.", "This is the lowest state found from 12 collinear starts. The list's distances and energies, per Mn, are from rougher runs with fewer k-points, on the structure relaxed from parallel spins. With the two compared states relaxed and with the full k-points, the best other state of short period (spins opposed in none of the pairs at 3.80 Å, none at 6.74 Å and all at 7.54 Å) lies 35 meV per Mn higher. An order that turns over less often, as with two layers up and two down, or unevenly, as with one spin in four, lies closer to parallel spins, at +16.8 meV per Mn with the full k-points, but isn't counted as the best other state. The list leaves out further states, from +98 up."]}}